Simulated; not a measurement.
{"formula": "Sr2Au3Ga4Bi", "space_group": "P-4m2", "property": "Mössbauer parameters", "of": {"nucleus": "197Au"}, "method": {"name": "r²SCAN", "program": "dft", "known_error": "Those of linear gold(I) were 11 to 38% too small, and those of square-planar gold(III) up to 1.9 mm/s off, most of all where the measured one is near zero."}, "notes": ["Spin–orbit coupling is left out, which can move the gradients at and beside Au and Bi. In our tests it moved some heavy elements' by next to nothing, and Bi's in Bi₂Se₃ by over half.", "The line was fitted to shifts from −1.47 to +2.45 mm/s, so one outside that range may be further off."], "structure": {"cell": {"a": 4.546, "c": 11.048}, "sites": [["Sr", "2g", 0, 0.5, 0.2624], ["Au", "1a", 0, 0, 0], ["Au", "2g", 0, 0.5, 0.6191], ["Ga", "1c", 0.5, 0.5, 0.5], ["Ga", "1d", 0, 0, 0.5], ["Ga", "2g", 0, 0.5, 0.8474], ["Bi", "1b", 0.5, 0.5, 0]], "relaxed_in": "r²SCAN", "starting_structure": "a calculated one from the Alexandria database"}, "values": {"sites": {"Au1": {"isomer_shift_mm_per_s": null, "quadrupole_splitting_mm_per_s": -1.27, "Vzz_1e21_V_per_m2": -12.0, "asymmetry": 0, "Vzz_axis": "along c"}, "Au2": {"isomer_shift_mm_per_s": null, "quadrupole_splitting_mm_per_s": null}}}, "ground_state": {"method": "r²SCAN", "program": "dft", "energy_above_hull_meV_per_atom": 47, "magnetic_order": "none"}, "notes_on_the_results": {"notes": ["The parameters are for atoms at rest. Velocities are for the γ ray of 77.3 keV. The splitting has the sign of eQVzz, for the ground level's tabulated quadrupole moment Q of +547 mb (Stone, IAEA, INDC(NDS)-0833, 2021). A site's number counts its element's sites in the structure's order.", "At Au1 the isomer shift comes out as +2.93 mm/s.", "At Au2 the isomer shift comes out as +4.53 mm/s.", "At Au2 the calculation gives a quadrupole splitting of ±0.02 mm/s, from Vzz = ±0.172 and η = 0.99 (a coarser mesh of k-points changes it by 0.04 mm/s), with Vzz in 10²¹ V/m². The mesh changes the quadrupole splitting by more than its size, so it isn't given as a value.", "By Löwdin's projections in the DFT code, Au1's d orbitals hold 9.65 electrons, and dxy + dx²−y² − (dxz + dyz)/2 − dz² is +0.01, with z along the axis of Vzz; Au2's d orbitals hold 9.55 electrons, and dxy + dx²−y² − (dxz + dyz)/2 − dz² is 0.00, with z along the axis of Vzz. These counts move charge from anions to cations, so they compare only between sites with like neighbours, and to about 0.03 electron. A positive imbalance makes Vzz more positive, but uneven p orbitals, which aren't counted, often outweigh it.", "The isomer shift is against a source in Pt, from the density at the nucleus by a straight line that is fitted to the measured shifts of 12 sites. It misses those by nearly a fifth of their range, so the shift isn't given as a value."]}, "run_times": {"this_property": ["r²SCAN single point with electric field gradients (10 atoms, 1,690 k-points): 2.0 min on 4 vCPUs (Intel Xeon).", "r²SCAN single point with electric field gradients on a coarser k-mesh as a check (10 atoms, 784 k-points): 54 s on 4 vCPUs (Intel Xeon).", "r²SCAN single point (10 atoms, 384 k-points): 48 s on 4 vCPUs (AMD EPYC).", "Together these used 15 vCPU-minutes."]}}